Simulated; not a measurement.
{"formula": "MgZn2O3", "space_group": "Cc", "property": "surface energy and band edges", "of": {"face": "(0 1 0)", "terminations": ["Zn2O2, with MgZnO2 at 1.61 Å beneath it as cut", "MgZnO2, with MgZnO2 at 1.60 Å beneath it as cut"]}, "method": {"name": "r²SCAN on a slab, with HSE06 for the band edges that are marked so", "program": "dft", "known_error": "In our tests on ten faces, ionisation energies were on average 0.4 eV off in HSE06 and 0.8 in r²SCAN, and up to 1.1 and 1.7 too low (MgO), and seven faces' affinities 0.3 and 0.4 eV off on average, and up to 0.9 and 1.2; the surface energy is untested."}, "notes": ["The band edges are the crystal's own, and leave out the face's states in the gap, which either side may hold.", "The cut breaks 10.2 Zn–O (1.97 to 1.98 Å) and 3.4 Mg–O (1.96 Å) bonds per nm², for the two new faces together.", "The slab's two sides differ, so its energy and stress are their means, and any pair of numbers is in the order of the terminations.", "The slab is bare and stoichiometric. A learned potential (PET-OMat) chose its cut and starting positions, from which r²SCAN relaxed it, with its middle held. A reconstruction may have been missed.", "The remaining notes are on the crystal's structure and ground state.", "The gap of an oxide of Zn, Cd, In or tetravalent Sn in r²SCAN is often half the real one."], "values": {"mean_surface_energy_J_per_m2": 1.25, "ionisation_energy_eV": [6.45, 5.78], "electron_affinity_eV": [4.42, 3.75], "ionisation_energy_hse06_eV": [7.26, 6.62], "electron_affinity_hse06_eV": [4.0, 3.36], "filled_surface_states_above_valence_top_eV": 0.21, "mean_tensile_surface_stress_averaged_over_directions_N_per_m": -0.9, "outer_atoms_move_out_from_slab_middle_A": [{"Zn": -0.22, "O": -0.02}, {"O": -0.03, "Zn": -0.26, "Mg": -0.13}]}, "structure": {"cell": {"a": 5.576, "b": 9.65, "c": 5.587, "beta": 109.62}, "sites": [["Mg", "4a", 0, 0.0844, 0], ["Zn", "4a", 0.0005, 0.2495, 0.5022], ["Zn", "4a", 0.0031, 0.4174, 0.0023], ["O", "4a", 0.3742, 0.0837, 0.1265], ["O", "4a", 0.377, 0.25, 0.6264], ["O", "4a", 0.3783, 0.4184, 0.1275]], "relaxed_in": "r²SCAN", "starting_structure": "a calculated one from the Alexandria database", "slab": {"atoms": 60, "thickness_A": 24.1, "surface_cell": {"a": 5.58, "b": 5.59, "gamma": 109.6}}}, "ground_state": {"method": "r²SCAN", "program": "dft", "energy_above_hull_meV_per_atom": 47, "magnetic_order": "none"}, "notes_on_the_results": {"notes": ["Another cut of this face gives 1.33 J/m²."]}, "run_times": {"this_property": ["The learned potential PET-OMat, first guess at the structure, which DFT may not use (12 atoms): 6 s on 4 vCPUs (AMD EPYC).", "The learned potential PET-OMat, screening and relaxations of candidate slabs, 3 runs (at most 128 atoms): from 43 s (1 face) to 6.1 min (15 faces) on 16 vCPUs, summing to 8.0 min.", "r²SCAN single point, 12 runs (cell with vacuum): from 14 s (36 atoms, 16 k-points) to 1.9 min (132 atoms, 9 k-points) on 16 vCPUs, summing to 9.3 min.", "r²SCAN single point, 6 runs: from 15 s (12 atoms, 80 k-points) to 48 s (36 atoms, 16 k-points, cell with vacuum) on 4 vCPUs, summing to 2.7 min.", "r²SCAN relaxation in a fixed cell, 8 runs (cell with vacuum, 4 steps): from 13 s (36 atoms, 9 k-points) to 59 s (132 atoms, 4 k-points) on 16 vCPUs (AMD EPYC), summing to 3.9 min.", "r²SCAN single point with band energies, 4 runs (cell with vacuum): from 58 s (60 atoms, 16 k-points, bands at 38 k-points) to 2.1 min (132 atoms, 9 k-points, bands at 14 k-points) on 16 vCPUs (AMD EPYC), summing to 6.1 min.", "r²SCAN single point with band energies, 2 runs (12 atoms, bands at 1 k-point): 11 s (4×4×4 k-mesh) and 11 s (60 k-points) on 4 vCPUs (AMD EPYC).", "HSE06 single point (12 atoms, 4×4×4 k-mesh): 10 s on 16 vCPUs (AMD EPYC).", "HSE06 single point, 4 runs (cell with vacuum): from 40 s (36 atoms, 9 k-points) to 2.5 min (84 atoms, 4 k-points) on 16 vCPUs, summing to 6.0 min.", "Together these used 9.1 vCPU-hours.", "These runs were for 4 cuts of its faces together."]}}